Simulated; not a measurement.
{"formula": "BaAgIn4", "space_group": "Cmcm", "property": "Bader charges", "method": {"name": "r²SCAN, with Bader's analysis of the density", "program": "our DFT code", "known_error": "In our tests on over 100 crystals, our DFT code's and VASP's mean charges of an element differed by 0.01 e in the median, and by about 0.3 e at most, in perchlorates, where our DFT code's match a calculation with all the electrons."}, "notes": ["Sites are numbered by element in the order of the structure's list, and are given only where an element's atoms differ by 0.05 e or more.", "A Bader charge is not an oxidation state: in a salt it's usually smaller, and in an alloy it also counts how the atoms share the space.", "Our own script averages the atoms' charges, and gives any maximum of the density on a bond between two like atoms of a non-metal or metalloid to those atoms.", "Electrons between the atoms, as in an electride, count as an atom's unless the density has a maximum there."], "structure": {"cell": {"a": 4.796, "b": 17.776, "c": 7.67}, "sites": [["Ba", "4c", 0, 0.3785, 0.25], ["Ag", "4c", 0, 0.7262, 0.25], ["In", "4a", 0, 0, 0], ["In", "4c", 0, 0.5691, 0.25], ["In", "8f", 0, 0.1809, 0.0548]], "relaxed_in": "r²SCAN", "starting_structure": "a calculated one from the Alexandria database"}, "values": {"mean_charges_e": {"Ba": 1.18, "Ag": -0.64, "In": -0.14}, "charges_of_unlike_sites_e": {"In1": -0.26, "In2": -0.14, "In3": -0.07}, "mean_basin_volumes_Å3": {"Ba": 27.6, "Ag": 23.5, "In": 28.1}}, "ground_state": {"method": "r²SCAN", "program": "our DFT code", "energy_above_hull_meV_per_atom": 56, "magnetic_order": "none"}, "run_times": {"this_property": ["Our DFT code, r²SCAN single point with Bader charges (12 atoms, 320 k-points): 17 s on 16 vCPUs (AMD EPYC)."]}}